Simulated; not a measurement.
{"film": "amorphous In–W oxide (In:W = 5:1)", "atoms_in_a_cell": {"In": 50, "W": 10, "O": 105}, "method": "Plane-wave PAW calculations in our DFT code, on periodic amorphous cells of 52 to 72 metal atoms, which a learned potential quenched and r²SCAN relaxed. The other methods are single points there, and the nuclei are at rest. DD-PBE0 has 1/ε∞ of exact exchange, and HISS is a double range-separated hybrid. DD-RSH-CAM has Thomas and Fermi's range here, counting any filled outer d shells, which isn't fitted to ε(q) as the published method's is. In the gaps that share is 0.258 and that range 1.25 Å⁻¹, while for ε∞ DD-PBE0's share is 1.11 over r²SCAN's ε∞ of the cell. The structures are from the one k-point (¼, ¼, ¼), and the levels and masses from a 2×2×2 mesh that includes Γ. Permittivities are by perturbation theory, with the field on a shifted 2×2×2 mesh in r²SCAN, and at that one k-point in DD-PBE0, which lowered a hybrid's ε∞ by 1% in a cell of InGaZnO₄. The middle of the smooth cutoff is at 540 eV, or 510 in the hybrids and 570 in TASK, and the ageing's trials were at 330.", "film's_making": "The film is modelled by 6 cubic and periodic cells of 165 atoms, with no surface and no hydrogen of their own. They're fully oxidised (In at +3, W at +6), so no cation dopes them, and they have no carriers. A learned potential cooled each from a melt, at 30 K/ps from 1,900 to 700 K, at no pressure. Its cations began mixed at random, and cells so small can't show whether they would separate. r²SCAN relaxed the cells to zero pressure, though a cube keeps a shear stress, mostly of 1 to 2 GPa, and aged them: it put a vacancy (neutral, and +2) or a proton at each O, or a hydride beside each metal atom, relaxed, undid that and relaxed again, and kept forms that were over 0.04 eV lower with no O–O or metal–metal bond. A wider search can still find lower ones. A sputtered or ALD film isn't made so, and its structure may differ.", "definitions": "The gap is from the highest filled level to the lowest empty one. The former is a localised tail state, so it isn't a Tauc gap. An edge's zero is the electrostatic potential within 0.5 Å of the O nuclei, less the free atom's, as a mean. It depends on the PAW datasets, so only changes between films in one method mean anything. Those aren't band offsets, since the zero moves with O's neighbours, as a core level does. The mass is the mean of three at the conduction band's minimum, with no carriers. The ions' part is harmonic and at fixed strain, and one soft mode can raise it greatly, so a film's is its cells' median. A metal atom is bonded to each O within 2.65 Å for In and 2.55 Å for W. The number of atoms that a state is spread over is the inverse of the sum of their shares' squares. Bragg strength is the mean of the three largest |⟨exp(ik·r)⟩|², and crystal-like atoms are counted by Steinhardt's q₆, each for the more ordered of the cations and the anions. A cell that passed 0.35 or 25% was dropped.", "known_errors": "The following tests are of the same methods in amorphous In–Ga–Zn oxides, and not in this film. In one cell of InGaZnO₄, Γ alone gave gaps within 0.05 eV (1.1%) of this mesh's in r²SCAN, TASK, HSE06, PBE0, DD-RSH-CAM and G₀W₀, and finer meshes raised r²SCAN's ε∞ by 0.4%. G₀W₀'s gap there, at Γ, was 21% wider from HSE06 than from r²SCAN. Before any ageing, eight cells of InGaZnO₄ that were three times as large had mean gaps at Γ 11 ± 4% narrower in r²SCAN and 7 ± 2% in HSE06 than eight of 168 atoms (with standard errors). So the gap isn't converged in size, probably since a larger cell holds a deeper tail state. In r²SCAN those cells were 1.3 ± 0.8% denser, and their mean bonds 0.1 to 0.2% longer. For ten cells drawn at random across the films, r²SCAN in VASP (at 600 eV, with its own PAW datasets) gave gaps at Γ 1.2 to 2.7% narrower than our DFT code's, and pressures of 0.8 to 1.1 GPa, which our DFT code's stiffnesses turn into 0.8 to 1.2% more volume. With harder datasets, at 750 eV and Γ alone, one of them had −0.6 GPa.", "lab_check": "Measured amorphous oxides with Sn, Si or Mg were compared with the nearest of our films, or with a mean of two. Films with W, Al, Hf or any other added cation weren't checked, nor were any masses, edges or permittivities. Four densities, of In–Si and In–Sn oxides, were 7.2% off in r²SCAN (root mean square), and their changes by 60% of the measured ones, which misses our bars of 5 and 50%. In–Si's three were 5 to 9% too high and In–Sn's 4% too low, but they were measured in different ways. With no bar set, ours were 16 and 21% denser than an ALD Sn–Zn oxide and SnO₂ from solution. The peaks of nine In–O, Sn–O and Zn–O bond lengths were 0.8% off (root mean square), within our bar of 2%. Against six measured gaps of oxides with Sn or Mg, HSE06's were 17 to 45% too narrow (31% on average), which misses our bar of 15%, r²SCAN's 63% and TASK's 36%, while DD-RSH-CAM's were on average 18% too wide. HISS's and DD-PBE0's were 12 and 15% off, either way (root mean squares). No method gave the changes from film to film better than guessing none, though the papers' ways of reading a gap differ by about as much as their films do. A measured gap is an extrapolated onset, which leaves out the tail states that set these.", "cell": 1, "structure_in_r²SCAN": {"cube's_side_Å": 13.115, "positions_Å": ["In 6.907 11.203 0.146", "In 3.688 9.206 12.904", "In 10.152 4.758 8.614", "In 4.847 11.791 2.905", "In 8.062 0.685 5.417", "In 1.712 6.891 1.789", "In 5.600 7.396 6.507", "In 12.732 12.571 10.572", "In 7.847 7.475 9.182", "In 1.625 11.885 0.182", "In 11.448 6.694 2.415", "In 1.935 4.104 6.253", "In 9.828 6.429 11.716", "In 2.351 6.691 11.360", "In 1.985 0.949 2.588", "In 11.543 9.647 4.743", "In 12.749 3.744 3.218", "In 7.240 5.710 4.112", "In 6.420 7.672 12.185", "In 7.564 4.318 10.593", "In 4.053 5.506 4.347", "In 7.626 10.653 10.126", "In 8.323 10.900 3.515", "In 9.797 1.053 2.808", "In 12.205 2.245 7.925", "In 2.772 3.903 1.260", "In 0.854 4.370 9.510", "In 12.479 7.052 9.257", "In 6.926 3.968 6.936", "In 9.748 4.043 1.577", "In 1.731 0.024 8.118", "In 10.740 9.623 10.172", "In 5.401 8.502 2.416", "In 4.652 8.538 9.373", "In 10.130 12.366 12.409", "In 4.937 2.383 4.057", "In 1.831 9.978 10.460", "In 3.190 12.308 5.421", "In 1.725 9.808 3.106", "In 10.168 3.882 5.240", "In 11.975 11.594 2.190", "In 12.852 9.219 12.907", "In 12.375 1.577 0.630", "In 0.245 10.153 7.482", "In 11.020 2.833 11.196", "In 0.377 6.764 5.100", "In 4.570 0.970 0.696", "In 5.369 1.125 7.373", "In 2.298 7.218 7.548", "In 12.854 5.383 13.008", "W 7.922 1.963 13.010", "W 6.550 10.804 6.522", "W 9.664 7.283 5.968", "W 6.300 4.860 1.210", "W 12.912 12.628 5.233", "W 9.588 9.271 0.459", "W 4.457 12.176 10.490", "W 8.841 0.832 8.637", "W 2.460 1.562 11.248", "W 4.170 4.109 9.283", "O 5.830 12.487 1.253", "O 11.611 7.526 4.391", "O 13.076 0.681 8.961", "O 12.010 11.245 6.225", "O 10.691 13.034 1.261", "O 0.343 13.103 1.487", "O 2.764 4.884 10.355", "O 8.432 2.378 1.777", "O 10.711 5.920 6.554", "O 10.870 11.619 10.547", "O 0.154 4.554 5.067", "O 1.390 0.162 4.406", "O 6.243 2.155 0.578", "O 3.471 3.552 4.980", "O 11.954 3.766 9.466", "O 8.103 11.148 5.567", "O 5.277 13.049 9.218", "O 2.942 5.459 2.640", "O 12.636 0.904 6.285", "O 12.884 7.464 0.819", "O 1.193 2.631 10.683", "O 2.740 0.017 9.994", "O 5.511 7.111 3.919", "O 6.564 10.527 8.284", "O 7.567 2.337 11.248", "O 9.539 0.261 7.128", "O 0.003 5.413 2.106", "O 10.670 5.660 0.440", "O 8.322 7.259 7.115", "O 5.936 7.088 8.537", "O 8.962 9.255 9.325", "O 4.203 0.426 11.815", "O 9.536 1.986 4.663", "O 8.022 4.822 8.565", "O 3.426 5.081 7.913", "O 10.726 4.824 3.407", "O 3.762 2.196 2.276", "O 8.421 10.301 1.440", "O 7.408 4.352 12.980", "O 1.918 5.582 0.061", "O 8.206 12.969 3.494", "O 4.721 4.406 0.530", "O 10.179 1.653 9.510", "O 12.517 9.094 9.239", "O 8.464 8.013 12.907", "O 7.590 2.029 8.187", "O 3.954 8.390 7.290", "O 3.299 8.609 1.771", "O 11.074 10.517 0.353", "O 3.375 0.604 6.994", "O 2.380 6.147 5.658", "O 3.118 12.661 1.498", "O 9.676 2.686 12.859", "O 4.881 11.203 6.069", "O 0.327 10.912 11.750", "O 0.663 10.373 1.360", "O 0.646 5.964 8.093", "O 4.512 0.310 4.159", "O 6.805 12.861 6.806", "O 1.100 3.054 7.787", "O 3.260 10.857 3.867", "O 6.484 8.900 10.489", "O 6.270 10.257 3.173", "O 10.819 8.466 11.984", "O 10.451 6.725 9.551", "O 8.001 5.179 2.237", "O 6.073 6.663 1.005", "O 1.718 8.581 12.170", "O 0.208 6.061 10.953", "O 5.751 4.286 3.022", "O 6.375 2.218 5.625", "O 6.599 9.086 5.944", "O 0.977 11.283 9.068", "O 11.576 0.792 11.876", "O 2.965 2.356 12.798", "O 3.881 10.609 9.644", "O 10.416 8.863 6.351", "O 10.398 10.607 3.362", "O 9.699 4.467 10.792", "O 8.207 0.184 12.886", "O 5.491 4.774 10.249", "O 8.817 7.237 4.382", "O 8.670 10.683 12.086", "O 1.129 7.899 3.502", "O 1.209 0.403 11.987", "O 8.319 4.701 5.558", "O 0.038 10.820 3.962", "O 5.212 3.159 8.009", "O 11.325 2.522 2.217", "O 2.433 8.059 9.576", "O 5.741 5.436 5.814", "O 1.365 11.779 6.429", "O 10.276 8.308 1.753", "O 7.776 6.418 11.028", "O 10.582 3.264 7.162", "O 5.960 11.541 11.348", "O 11.744 13.050 3.944", "O 12.462 3.383 12.634", "O 5.753 9.345 0.401", "O 8.232 12.620 9.665", "O 4.322 7.636 11.598", "O 1.053 2.728 2.004", "O 0.665 8.352 6.581", "O 3.154 11.026 12.031", "O 3.658 2.466 9.944"], "greatest_shear_stress_from_being_held_cubic_GPa": 0.8}, "network_in_r²SCAN": {"percent_of_atoms_by_their_number_of_bonds": {"In": {"4": 4, "5": 34, "6": 60, "7": 2}, "W": {"4": 10, "5": 40, "6": 50}, "O": {"2": 17, "3": 48, "4": 35}}, "bonds'_quartiles_Å": {"In–O": [2.107, 2.162, 2.226], "W–O": [1.792, 1.842, 1.987]}, "percent_of_linked_polyhedra_that_share": {"a corner": 69, "an edge": 29, "a face": 1}, "radius_of_a_cell's_widest_void_to_the_nuclei_Å": 2.5, "Bragg_strength": 0.16, "percent_of_crystal-like_atoms": 2, "mean_Bader_charges_e": {"In": 1.96, "W": 3.06, "O": -1.22}}, "edge_states_in_HSE06": {"highest_filled": {"atoms_that_it_is_spread_over": 5, "percent_on": {"In": 4, "W": 1, "O": 95}}, "lowest_empty": {"atoms_that_it_is_spread_over": 124, "percent_on": {"In": 43, "W": 2, "O": 55}}}, "warnings_on_these_values": ["permittivities: soft_polar_mode", "DD-PBE0's ε∞: coarse_field_mesh"], "values": {"gap, in eV": {"r²SCAN": 1.65, "TASK": 2.58, "HSE06": 2.64, "HISS": 3.56, "DD-PBE0": 3.43, "DD-RSH-CAM": 4.19}, "valence edge against a reference at the O atoms, in eV": {"r²SCAN": -10.16, "TASK": -10.69, "HSE06": -10.88, "HISS": -11.93, "DD-PBE0": -11.36, "DD-RSH-CAM": -12.12}, "conduction edge against a reference at the O atoms, in eV": {"r²SCAN": -8.51, "TASK": -8.11, "HSE06": -8.25, "HISS": -8.37, "DD-PBE0": -7.93, "DD-RSH-CAM": -7.93}, "electron's effective mass, in m₀": {"r²SCAN": 0.344, "TASK": 0.416, "HSE06": 0.355}, "optical permittivity ε∞": {"r²SCAN": 4.31, "DD-PBE0": 3.93}, "ions' part of the static permittivity": {"r²SCAN": 10.7}, "density, in g/cm³": {"r²SCAN": 6.82}, "mean In–O bond, in Å": {"r²SCAN": 2.183}, "mean W–O bond, in Å": {"r²SCAN": 1.916}, "mean number of bonds of In": {"r²SCAN": 5.6}, "mean number of bonds of W": {"r²SCAN": 5.4}, "mean number of bonds of O": {"r²SCAN": 3.18}}, "ageing_in_r²SCAN": {"trials": 650, "distinct_lower_forms_found,_summed_over_their_rounds": 3, "lower_forms_taken": 1, "each_cell's_fall_in_energy_eV": [0.58], "like_trials_afterwards_at_random_sites": 24, "falls_of_over_0.04_eV_in_those": []}, "note_on_the_runs": "A run of the ageing, or of its test, holds up to about 50 relaxations, of which only the longest gives the steps and atoms below. A figure in a warning there is one run's.", "run_times": ["anneals by molecular dynamics, and relaxations with a learned potential, and not DFT, 3 runs (165 atoms): 51 to 385 s each on one shared H100.", "r²SCAN relaxation of the atoms and the volume, in our DFT code, 2 runs (165 atoms): 52 to 64 s each on 16 vCPUs (AMD EPYC, Intel Xeon).", "rough r²SCAN relaxations that age the cell, in our DFT code, 216 runs (164 to 166 atoms): 282 to 4,054 s each on 8 vCPUs (AMD EPYC, Intel Xeon).", "rough r²SCAN relaxations that age the cell, in our DFT code (166 atoms): 2,230 s on 4 vCPUs (Intel Xeon).", "r²SCAN relaxations of the ageing's lower forms, in our DFT code (165 atoms): 68 s on 16 vCPUs (Intel Xeon).", "permittivities by perturbation theory, in r²SCAN and then DD-PBE0, in our DFT code (165 atoms): 93 s on one H100.", "single points in r²SCAN, TASK, HSE06, HISS, DD-PBE0, DD-RSH-CAM, with the search for lower states, in our DFT code (165 atoms): 245 s on one H100.", "effective masses by perturbation theory, in r²SCAN, TASK and HSE06, in our DFT code (165 atoms): 24 s on one H100.", "r²SCAN relaxations that test the cell's ageing, in our DFT code (164 atoms): 3,638 s on 16 vCPUs (Intel Xeon)."]}